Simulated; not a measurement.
{"formula": "La3Mg7Rh4", "space_group": "C2/m", "property": "optical response and colour of a metal", "method": {"name": "r²SCAN", "program": "dft", "known_error": "In our tests on 21 metals, its reflectance near 633 nm missed the measured one by 4 percentage points in the median, but by 19 to 28 in copper, TiN and AuAl₂, and in an earlier test by 38 in VN."}, "notes": ["The spectrum is that of independent particles, without local fields or spin–orbit coupling. The free electrons' damping isn't calculated, but taken as 0.1 eV. The transitions between bands are smeared by 0.1 eV, and their lifetimes, which would smooth peaks and dips, are left out.", "A reflectance is a flat surface's at normal incidence, and the colour is that of its mirror reflection in daylight. They and ε are means over polarisations. The film is free-standing and has that mean ε, and the sunlight is AM1.5G. The sphere is far smaller than the wavelength, and a value for a range is a mean over photon energy.", "r²SCAN misplaces the f levels of La, so the transitions from or to them are unreliable.", "The lowest plasmon is taken as the first energy at which ε₁ rises through zero with an ε₂ under 2, or under 5 if that zero is sharp. The strongest peak of energy loss can lie far higher. Over 8 eV ε₁ often grazes zero, so the plasmon can be many eV wide, and another zero could have counted. Its energy hasn't been tested against measurement."], "structure": {"cell": {"a": 16.227, "b": 4.222, "c": 10.668, "beta": 123.79}, "sites": [["La", "2a", 0, 0, 0], ["La", "4i", 0.2991, 0, 0.2791], ["Mg", "2c", 0, 0, 0.5], ["Mg", "4i", 0.1691, 0, 0.4287], ["Mg", "4i", 0.3208, 0, 0.9937], ["Mg", "4i", 0.4851, 0, 0.7126], ["Rh", "4i", 0.1062, 0, 0.8067], ["Rh", "4i", 0.3291, 0, 0.7363]], "relaxed_in": "r²SCAN", "starting_structure": "a calculated one from the Alexandria database"}, "values": {"unscreened_plasma_energy_of_free_electrons_eV": 3.09, "least_unscreened_plasma_energy_over_polarisations_eV": 2.57, "polarisation_of_plasmon_and_onset": "in the direction in which the crystal conducts best", "lowest_plasmon_eV": 11.86, "interband_onset_eV": null, "reflectance_percent": {"450 nm": 56, "550 nm": 56, "633 nm": 58, "650 nm": 59}, "permittivity_at_633_nm": {"ε1": -4.7, "ε2": 19}, "interband_ε2": {"0.5 eV": 87, "0.75 eV": 59, "1 eV": 39, "1.25 eV": 30, "1.5 eV": 24, "2 eV": 18, "3 eV": 12, "5 eV": 5.1}, "plasmonic_quality_−ε1/ε2_at_633_nm": 0.25, "colour_CIELAB": {"L*": 80, "a*": 1, "b*": 0, "C*": 1}, "sunlight_absorbed_by_an_opaque_piece_percent": 37, "daylight_through_a_10_nm_film_percent": 25, "width_of_hyperbolic_range_eV": 0.0, "absorption_of_a_small_sphere_in_water_um2_per_um3": {"400 to 700 nm": 18, "700 to 1350 nm": 5.1}, "mean_interband_ε2_from_800_to_2500_nm": 45}, "ground_state": {"method": "r²SCAN", "program": "dft", "energy_above_hull_meV_per_atom": 30, "magnetic_order": "none"}, "notes_on_the_results": {"notes": ["The free electrons' plasma energy is 3.09 eV (3.5 along b, 3.1 perpendicular to the bc plane and 2.6 along c). The plasmon is given for light polarised in the direction in which the crystal conducts best. With the transitions between bands, the lowest plasmon lies at 11.86 eV, where that polarisation's ε₁ rises through zero and ε₂, with the free electrons' part, is 0.88.", "For light polarised in the direction in which the crystal conducts best, the ε₂ of the transitions between bands is already over 1 at 0.3 eV, the lowest energy that is looked at, so no onset is given. A clear window, in which it stays under 1 just above the plasmon, is looked for only where the plasmon lies under 5 eV.", "At 633 nm, depending on the polarisation, the reflectance runs from 54 to 60%, a contrast of 6 points.", "The absorption of a small sphere of it in water has no strong, clear peak between 0.5 and 5 eV, but rises to 105 μm² per μm³ by 5 eV. The sphere's plasmon needs ε₁ near −3.5 and a small ε₂."]}, "run_times": {"this_property": ["r²SCAN single point with independent-particle optics (14 atoms, 200 k-points, 100-point k-mesh for the optics, 229 bands, k·p interpolation between the k-points): 64 s on 16 vCPUs (AMD EPYC)."]}}